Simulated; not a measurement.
{"formula": "LaPdAl11", "space_group": "C2/m", "property": "plasma frequency and Fermi velocity", "method": {"name": "r²SCAN", "program": "The DFT code and BoltzTraP2 26.3.1", "known_error": "In our tests on 28 metals, its plasma frequencies missed the measured ones by 13% in the median and were mostly too high, most of all in the magnets Fe and FeSn, at 1.7 and 2.6 times the measured."}, "notes": ["BoltzTraP2 interpolated the bands from 5863 irreducible k-points. The sums over the Fermi surface are at 300 K, without spin–orbit coupling. The plasma frequency is Drude's, unscreened. All electrons are taken to have one mean free path λ, which isn't calculated. Correlations that make electrons heavier are left out."], "values": {"plasma_frequency_eV": 5.83, "rms_fermi_velocity_1e5_m_per_s": 7.36, "resistivity_times_mean_free_path_1e-16_ohm_m2": 11.5, "lowest_plasma_frequency_eV": 4.76, "highest_plasma_frequency_eV": 6.8, "resistivity_times_mean_free_path_along_best_axis_1e-16_ohm_m2": 8.85, "resistivity_times_mean_free_path_along_worst_axis_1e-16_ohm_m2": 15.8}, "structure": {"cell": {"a": 5.198, "b": 12.76, "c": 7.254, "beta": 109.82}, "sites": [["La", "2a", 0, 0, 0], ["Pd", "2d", 0, 0.5, 0.5], ["Al", "2c", 0, 0, 0.5], ["Al", "4e", 0.25, 0.25, 0], ["Al", "8j", 0.1111, 0.3893, 0.2299], ["Al", "8j", 0.174, 0.1777, 0.3568]], "relaxed_in": "r²SCAN", "starting_structure": "a calculated one from the Alexandria database"}, "ground_state": {"method": "r²SCAN", "program": "dft", "energy_above_hull_meV_per_atom": 53, "magnetic_order": "none"}, "notes_on_the_results": {"notes": ["The plasma frequency is 6.80 eV at 18° from the normal to the ab plane, 5.76 at 18° from a and 4.76 along b, with a root mean square of 5.83. On their own k-mesh, these sums have 0.42 states per eV and atom at the Fermi level.", "The resistivity times λ is 8.85 × 10⁻¹⁶ Ω m² at 18° from the normal to the ab plane, 11.7 at 18° from a and 15.8 along b, with a harmonic mean of 11.5."]}, "run_times": {"this_property": ["r²SCAN single point with band energies, 13 runs (13 atoms, 240 k-points): from 9 s (bands at 114 k-points) to 33 s (bands at 1,466 k-points) on 16 vCPUs (AMD EPYC), summing to 4.4 min.", "BoltzTraP2, band interpolation and Boltzmann transport, 4 runs (13 atoms): from 11 s (7 bands, 114 irreducible k-points) to 40 s (8 bands, 2,051 irreducible k-points) on 4 vCPUs (AMD EPYC), summing to 84 s.", "BoltzTraP2, band interpolation and Boltzmann transport (13 atoms, 8 bands, 5,863 irreducible k-points): 1.9 min on 32 vCPUs (AMD EPYC).", "Together these used 2.3 vCPU-hours."]}}